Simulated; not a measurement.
{"material": "amorphous SiO₂/largely crystalline HfO₂ with an oxide layer of 75% La and 25% Mg", "family": "dipole layers between amorphous silica and largely crystalline hafnia", "design": {"dopant": "La", "codopant": "Mg", "share": 25}, "added_cations_1e14_per_cm2": {"La": 5.44, "Mg": 1.81}, "method": "Learned potentials made this structure. NEP89 quenched the two films, and PET-MAD relaxed them, and then, with every mass set to 25 u, melted the middle of the stack at 5000 K, held it at 3200 K for 4.5 ps, cooled it to 1400 K in 9 ps and then to 100 K, and relaxed it. r²SCAN at 500 eV (PAW, Γ point, dipole correction) then relaxed it for up to 12 steps, towards 0.12 eV/Å. Atoms tagged 0 stayed where the potentials put them, and those tagged 2 moved as one body. The undoped stacks' and crystalline oxides' values were calculated beforehand in the DFT code, with the same PAW files. A threshold shift is the vacuum step of a blank, which is the same stack with a layer of HfO₂, less this stack's.", "check_against_measurements": "This method missed its check: for six elements, differences between mean shifts were 0.32 V off, where 0.25 was allowed and predicting no change gives 0.44. That supports a large change's direction, and not its size. The other quantities are unchecked.", "limits": "There is no silicon channel, gate metal or fixed charge, and the layer was put at the interface by hand. The potentials have no explicit long-range electrostatics. PET-MAD's energies favour large dipoles more than r²SCAN's do, so it probably exaggerates differences between layers. The slab's free faces can set its gap. The melt's height is fixed by an assumed volume for each oxide, which the added thickness mostly repeats.", "note": "This is one small glass. Its step scatters from glass to glass by 0.6 to 1.2 V, depending on the layer, so only the mean of many is a prediction. A state's shares are as the DFT code divides it among the atoms, and another division would give other shares.", "zero_of_the_shifts": "The blank only adds HfO₂ to HfO₂, which should shift nothing, yet its vacuum step lies 0.26 ± 0.05 V from that of the stack with no layer, for an unknown cause. So the zero of these shifts is unsure by about that much, and those from the blank were mostly more negative than the measured ones.", "threshold_shift_of_all_cells_V": {"mean": -0.544, "standard_error": 0.069, "cells": 126, "mean_from_the_stack_with_no_layer": -0.279}, "r2SCAN": {"vacuum_step_hafnia_less_silica_eV": -0.826, "slab_gap_eV": 4.408, "highest_filled_state_shares": {"O": 0.94, "Si": 0.0, "Hf": 0.02, "La": 0.03, "Mg": 0.01}, "lowest_empty_state_shares": {"O": 0.53, "Si": 0.09, "Hf": 0.31, "La": 0.06, "Mg": 0.0}, "threshold_shift_V": -0.464, "largest_force_left_eV_per_angstrom": 0.059, "dopants": {"La": {"effective_coordination_number": 5.84, "oxygen_bond_angstrom": 2.456, "share_of_its_oxygens_on_Si": 0.29, "share_of_its_oxygens_on_Hf": 0.82}, "Mg": {"effective_coordination_number": 4.69, "oxygen_bond_angstrom": 2.045, "share_of_its_oxygens_on_Si": 0.1, "share_of_its_oxygens_on_Hf": 1.0}}, "Si_O_Si_bridges": 45, "oxygens_on_one_Si": 7, "O_O_bonds": 0}, "structure_from_the_learned_potentials": {"cell_angstrom": [10.5, 10.5, 29.0], "elements": "O Si O Si O O O Si Si Si Si O O O O O O O Si O O O O O O O O Si Si O O O Si Si Si Si O O O O O Si O Si Si O O Si O O O Si Si Si O O Si O O O O O O O O O O Si Si O O Si O O O Hf Hf O O O O Hf Hf O O Hf O O O Hf Hf O Hf O O O O O O Hf Hf Hf O Hf Hf O O O O O O O O O Hf Hf Hf O O O O Hf Hf O O O Hf O O Hf O Hf Hf O Hf O O O O Hf O O O O O O O La O La O Mg La Mg La La O O O O O La O", "tags": "0001110010001000011100110010001011000011000011100001111111001111101111101221112211222212211111211122221112111111111222212222221111212121221222221111111111111111111", "positions_angstrom": [[5.39, 8.342, 5.827], [2.246, 3.444, 5.911], [2.34, 6.485, 7.895], [3.401, 8.791, 10.868], [9.062, 5.294, 10.658], [6.314, 8.856, 12.571], [1.194, 2.421, 5.193], [0.856, 8.887, 6.409], [7.695, 4.594, 10.072], [4.861, 2.137, 6.525], [2.404, 6.354, 6.266], [0.125, 1.775, 7.518], [10.17, 9.778, 10.084], [1.341, 10.381, 5.972], [5.27, 7.155, 8.142], [6.27, 3.005, 6.537], [5.158, 4.375, 8.386], [3.035, 3.526, 9.919], [0.905, 0.272, 10.655], [8.107, 10.343, 13.434], [3.773, 2.955, 5.618], [7.704, 4.504, 8.421], [0.456, 4.033, 15.808], [5.522, 6.416, 13.087], [3.962, 6.274, 5.897], [1.108, 8.76, 8.007], [2.492, 7.654, 10.18], [6.443, 4.4, 7.39], [5.823, 9.786, 6.44], [7.312, 9.922, 5.852], [7.763, 10.381, 10.749], [1.628, 7.661, 5.671], [5.377, 5.217, 11.964], [6.558, 2.599, 11.815], [0.986, 2.712, 8.498], [5.941, 8.342, 8.998], [6.418, 5.698, 6.398], [5.719, 9.681, 8.069], [2.416, 10.082, 10.732], [0.264, 9.253, 14.26], [4.353, 1.982, 8.076], [0.433, 1.247, 6.015], [5.031, 0.62, 5.967], [8.786, 10.09, 6.404], [0.654, 0.269, 13.826], [4.905, 8.697, 10.224], [3.696, 8.425, 12.427], [1.553, 7.498, 8.908], [9.752, 8.802, 6.141], [9.444, 0.815, 5.552], [1.853, 4.984, 5.576], [2.642, 4.197, 11.375], [0.06, 5.233, 10.046], [5.064, 8.003, 13.184], [0.464, 0.626, 12.185], [2.43, 3.283, 12.663], [7.05, 10.293, 12.213], [5.416, 2.665, 10.464], [0.121, 3.906, 9.145], [8.699, 10.322, 8.02], [7.568, 8.328, 9.345], [6.452, 5.452, 10.747], [5.68, 3.785, 12.662], [0.239, 6.674, 9.365], [1.133, 1.62, 9.765], [2.088, 3.343, 7.51], [1.151, 4.955, 11.235], [8.597, 9.686, 9.525], [4.497, 3.121, 9.246], [7.766, 3.144, 10.777], [5.873, 0.877, 15.152], [5.295, 6.881, 6.54], [6.285, 7.631, 20.098], [7.952, 0.616, 23.803], [7.624, 9.366, 21.99], [4.839, 5.975, 19.658], [4.992, 9.315, 19.687], [3.874, 7.711, 19.329], [10.393, 0.621, 23.752], [5.096, 9.372, 21.793], [3.557, 9.692, 16.844], [10.386, 2.214, 19.672], [1.262, 4.116, 22.278], [2.702, 4.115, 23.805], [5.143, 7.62, 23.752], [9.098, 5.866, 23.378], [9.312, 7.795, 19.263], [7.952, 4.116, 23.807], [2.375, 2.366, 21.99], [7.57, 0.979, 18.494], [5.455, 9.68, 16.074], [0.839, 2.017, 17.904], [5.226, 5.867, 15.827], [6.292, 0.664, 20.185], [2.702, 0.615, 23.804], [4.852, 8.129, 14.78], [8.424, 0.814, 16.685], [1.109, 7.601, 20.229], [7.624, 2.367, 21.991], [3.847, 5.865, 23.379], [3.848, 9.364, 23.378], [6.512, 4.117, 22.28], [9.411, 5.528, 13.919], [10.458, 6.019, 19.468], [0.082, 9.315, 19.672], [2.374, 9.366, 21.99], [0.663, 4.093, 20.029], [8.854, 5.36, 18.118], [7.208, 8.761, 15.804], [9.153, 0.272, 19.509], [6.167, 9.687, 18.029], [7.284, 5.999, 15.716], [6.236, 4.195, 20.178], [5.786, 5.761, 17.867], [4.922, 2.517, 19.688], [1.261, 0.616, 22.279], [9.098, 2.366, 23.38], [10.393, 4.121, 23.749], [10.347, 2.373, 21.794], [8.47, 3.238, 15.612], [7.953, 7.616, 23.804], [1.262, 7.616, 22.276], [9.098, 9.366, 23.379], [2.702, 7.614, 23.802], [10.346, 9.375, 21.793], [10.346, 5.875, 21.793], [2.461, 0.615, 17.874], [1.129, 6.098, 17.937], [1.052, 9.575, 17.91], [9.232, 5.173, 15.946], [2.374, 5.864, 21.99], [7.862, 1.419, 14.815], [6.512, 7.616, 22.278], [8.639, 2.696, 18.868], [6.511, 0.615, 22.278], [9.758, 7.198, 16.118], [7.625, 5.865, 21.992], [10.393, 7.621, 23.749], [6.137, 2.449, 18.15], [3.847, 2.365, 23.38], [5.097, 2.372, 21.796], [5.142, 4.12, 23.751], [5.143, 0.618, 23.75], [5.096, 5.875, 21.795], [3.825, 5.321, 11.531], [3.848, 0.682, 19.337], [6.009, 1.045, 12.222], [10.003, 3.572, 13.145], [1.168, 0.616, 20.162], [8.751, 7.972, 14.228], [3.773, 4.173, 19.304], [10.106, 2.242, 16.387], [1.641, 7.926, 16.394], [7.309, 4.123, 18.49], [7.679, 7.53, 17.766], [3.825, 2.171, 14.357], [4.508, 4.148, 15.465], [3.169, 2.011, 16.672], [10.117, 1.402, 14.517], [7.782, 2.54, 13.088], [2.153, 0.63, 14.266], [2.417, 4.261, 17.175], [3.383, 6.403, 16.388]]}, "structure_after_r2SCAN": {"cell_angstrom": [10.5, 10.5, 29.0], "elements": "O Si O Si O O O Si Si Si Si O O O O O O O Si O O O O O O O O Si Si O O O Si Si Si Si O O O O O Si O Si Si O O Si O O O Si Si Si O O Si O O O O O O O O O O Si Si O O Si O O O Hf Hf O O O O Hf Hf O O Hf O O O Hf Hf O Hf O O O O O O Hf Hf Hf O Hf Hf O O O O O O O O O Hf Hf Hf O O O O Hf Hf O O O Hf O O Hf O Hf Hf O Hf O O O O Hf O O O O O O O La O La O Mg La Mg La La O O O O O La O", "tags": "0001110010001000011100110010001011000011000011100001111111001111101111101221112211222212211111211122221112111111111222212222221111212121221222221111111111111111111", "positions_angstrom": [[5.39, 8.342, 5.827], [2.246, 3.444, 5.911], [2.34, 6.485, 7.895], [3.404, 8.785, 10.836], [9.089, 5.283, 10.652], [6.381, 8.962, 12.474], [1.194, 2.421, 5.193], [0.856, 8.887, 6.409], [7.72, 4.615, 10.049], [4.861, 2.137, 6.525], [2.404, 6.354, 6.266], [0.125, 1.775, 7.518], [10.178, 9.786, 10.094], [1.341, 10.381, 5.972], [5.27, 7.155, 8.142], [6.27, 3.005, 6.537], [5.158, 4.375, 8.386], [3.032, 3.583, 9.886], [0.951, 0.279, 10.603], [8.254, 10.457, 13.305], [3.773, 2.955, 5.618], [7.704, 4.504, 8.421], [0.682, 4.199, 15.548], [5.579, 6.523, 13.044], [3.962, 6.274, 5.897], [1.108, 8.76, 8.007], [2.469, 7.638, 10.197], [6.443, 4.4, 7.39], [5.823, 9.786, 6.44], [7.312, 9.922, 5.852], [7.76, 10.478, 10.666], [1.628, 7.661, 5.671], [5.442, 5.303, 11.932], [6.625, 2.669, 11.771], [0.986, 2.712, 8.498], [5.941, 8.342, 8.998], [6.418, 5.698, 6.398], [5.719, 9.681, 8.069], [2.452, 10.079, 10.628], [0.52, 9.367, 14.149], [4.353, 1.982, 8.076], [0.433, 1.247, 6.015], [5.031, 0.62, 5.967], [8.786, 10.09, 6.404], [0.879, 0.394, 13.746], [4.899, 8.668, 10.205], [3.727, 8.476, 12.399], [1.553, 7.498, 8.908], [9.752, 8.802, 6.141], [9.444, 0.815, 5.552], [1.853, 4.984, 5.576], [2.7, 4.301, 11.324], [0.072, 5.252, 10.016], [5.142, 8.124, 13.112], [0.609, 0.697, 12.123], [2.475, 3.431, 12.639], [7.127, 10.398, 12.161], [5.349, 2.692, 10.508], [0.121, 3.906, 9.145], [8.699, 10.322, 8.02], [7.57, 8.347, 9.358], [6.511, 5.525, 10.714], [5.769, 3.878, 12.624], [0.213, 6.688, 9.318], [1.186, 1.62, 9.72], [2.088, 3.343, 7.51], [1.215, 5.054, 11.163], [8.604, 9.707, 9.518], [4.494, 3.128, 9.248], [7.713, 3.119, 10.601], [6.103, 1.072, 15.034], [5.295, 6.881, 6.54], [6.58, 7.912, 19.843], [8.282, 0.913, 23.541], [7.954, 9.663, 21.728], [5.122, 6.246, 19.432], [5.259, 9.583, 19.449], [4.149, 7.97, 19.157], [10.723, 0.918, 23.49], [5.425, 9.669, 21.532], [3.84, 9.888, 16.818], [10.667, 2.502, 19.427], [1.592, 4.413, 22.017], [3.031, 4.412, 23.543], [5.472, 7.917, 23.49], [9.428, 6.163, 23.117], [9.578, 8.085, 19.061], [8.282, 4.413, 23.545], [2.705, 2.663, 21.729], [7.861, 1.24, 18.292], [5.686, 9.884, 15.939], [1.138, 2.304, 17.682], [5.457, 6.082, 15.635], [6.605, 0.954, 19.946], [3.032, 0.912, 23.543], [4.957, 8.329, 14.69], [8.69, 0.964, 16.5], [1.408, 7.903, 19.958], [7.954, 2.664, 21.73], [4.176, 6.162, 23.118], [4.177, 9.661, 23.117], [6.842, 4.414, 22.018], [9.712, 5.765, 13.784], [10.732, 6.312, 19.241], [0.337, 9.596, 19.427], [2.704, 9.663, 21.728], [0.963, 4.388, 19.764], [9.12, 5.622, 17.945], [7.357, 8.887, 15.581], [9.454, 0.615, 19.352], [6.481, 9.95, 17.831], [7.541, 6.137, 15.506], [6.549, 4.468, 19.928], [6.07, 6.031, 17.652], [5.217, 2.79, 19.442], [1.591, 0.913, 22.017], [9.428, 2.663, 23.118], [10.723, 4.418, 23.487], [10.677, 2.67, 21.533], [8.722, 3.434, 15.399], [8.283, 7.913, 23.542], [1.592, 7.913, 22.015], [9.427, 9.663, 23.117], [3.032, 7.911, 23.541], [10.676, 9.672, 21.531], [10.676, 6.172, 21.532], [2.715, 0.856, 17.759], [1.33, 6.352, 17.657], [1.259, 9.868, 17.646], [9.481, 5.402, 15.798], [2.704, 6.161, 21.728], [8.085, 1.598, 14.658], [6.842, 7.913, 22.017], [8.979, 2.969, 18.495], [6.841, 0.912, 22.016], [9.957, 7.429, 15.96], [7.955, 6.162, 21.731], [10.723, 7.918, 23.488], [6.435, 2.703, 17.909], [4.177, 2.662, 23.119], [5.427, 2.669, 21.534], [5.472, 4.417, 23.49], [5.473, 0.914, 23.489], [5.426, 6.172, 21.533], [3.897, 5.406, 11.479], [4.153, 0.958, 19.176], [6.077, 1.134, 12.22], [10.346, 3.737, 13.179], [1.504, 0.9, 19.873], [8.972, 8.111, 14.053], [4.067, 4.443, 19.074], [10.296, 2.427, 16.259], [1.911, 8.18, 16.178], [7.58, 4.372, 18.236], [7.924, 7.758, 17.578], [4.063, 2.346, 14.275], [4.699, 4.376, 15.296], [3.482, 2.227, 16.56], [10.332, 1.518, 14.408], [7.915, 2.673, 12.941], [2.378, 0.769, 14.175], [2.644, 4.493, 16.995], [3.634, 6.601, 16.265]]}, "run_times": ["melt and quench of 2 cells with the learned potential PET-MAD, 64 runs (163 atoms): 2,056 to 5,463 s each on 4 vCPUs (AMD EPYC, Intel Xeon).", "r²SCAN relaxation, 126 runs (163 atoms): 130 to 1,142 s each on 16 vCPUs (AMD EPYC, Intel Xeon).", "HSE06 single point, 4 runs (163 atoms): 418 to 1,018 s each on 16 vCPUs (AMD EPYC, Intel Xeon)."]}